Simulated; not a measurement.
{"formula": "Cs2HgZn2H6", "space_group": "P-1", "property": "effective masses", "method": {"name": "r²SCAN without spin–orbit coupling or phonons, as the bare bands' conductivity masses, averaged over each edge's carriers at 300 K", "program": "The DFT code and BoltzTraP2 26.3.1", "known_error": "In our tests against HSE06 with spin–orbit coupling, r²SCAN's mean masses were 8% off for the electrons of 12 semiconductors and 13% off for the holes of nine, which were mostly too light."}, "notes": ["A carrier's mass is the harmonic mean over directions.", "The distance to the next band is the least at one k-point, among the states within 0.1 eV of the edge.", "Spin–orbit coupling on its heavy atoms can change the masses markedly.", "Coordinates of k are in the reciprocal axes of the conventional cell.", "The remaining notes are on the crystal's structure and ground state.", "The gap in r²SCAN is typically 20 to 30% too narrow, by our tests."], "structure": {"cell": {"a": 6.227, "b": 6.371, "c": 7.369, "alpha": 96.81, "beta": 104.87, "gamma": 116.77}, "sites": [["Cs", "2i", 0.4628, 0.7241, 0.2527], ["Hg", "1a", 0, 0, 0], ["Zn", "2i", 0.1726, 0.5693, 0.6598], ["H", "2i", 0.041, 0.3369, 0.4398], ["H", "2i", 0.1162, 0.4452, 0.8301], ["H", "2i", 0.4621, 0.7578, 0.685]], "relaxed_in": "r²SCAN", "starting_structure": "a calculated one from the Alexandria database"}, "values": {"electron_mass_mₑ": 0.69, "electron_masses_by_direction_mₑ": {"at 4° from [011]": 0.34, "at 21° from [01−1]": 1.4, "at 21° from the normal to the bc plane": 1.4}, "electron_density_of_states_mass_mₑ": 0.84, "effective_density_of_conduction_states_at_300_K_per_cm3": 1.9e+19, "conduction_bottom_at": "zone-boundary point k = (0.5, −0.5, 0)", "distance_to_the_next_conduction_band_eV": 0.88, "hole_mass_mₑ": 0.88, "hole_masses_by_direction_mₑ": {"at 18° from the normal to the bc plane": 0.61, "at 6° from [01−1]": 0.64, "at 6° from [1−1−1]": 5.3}, "hole_density_of_states_mass_mₑ": 1.3, "effective_density_of_valence_states_at_300_K_per_cm3": 3.9e+19, "valence_top_at": "zone-boundary point k = (0.5, 0, 0)", "distance_to_the_next_valence_band_eV": 0.9}, "ground_state": {"method": "r²SCAN", "program": "dft", "energy_above_hull_meV_per_atom": 38, "magnetic_order": "none"}, "run_times": {"this_property": ["r²SCAN single point with band energies, 5 runs (11 atoms, 48 k-points): from 4 s (bands at 320 k-points) to 9 s (bands at 263 k-points) on 16 vCPUs, summing to 33 s.", "BoltzTraP2, band interpolation and Boltzmann transport (11 atoms, 2 bands, 630 irreducible k-points): 7 s on 4 vCPUs (AMD EPYC).", "Together these used 9.3 vCPU-minutes."]}}